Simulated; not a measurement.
{"formula": "MgGa2Br4", "space_group": "C2/m", "property": "relaxed structure and formation energy", "method": {"name": "r²SCAN+rVV10", "program": "dft", "known_error": "On layered crystals in our tests, it missed measured formation enthalpies by 0.08 eV per atom and volumes by 1.9% on average. Its competing phases and elements may have used any of our builds. Put on one zero, their energies agreed within 0.13 meV per atom in nine of ten, but about one magnetic run in fifty ended in another state."}, "notes": ["A learned potential took the relaxation's first steps, and DFT finished it. No distortion of lower symmetry was looked for, except any that an order of spins or orbitals brings, so the crystal may be unstable against one.", "The hull is built from a list of measured and predicted phases of these elements, in the same method. Most of those were relaxed by a learned potential and then loosely by DFT, which in a few left the potential's cell as it was.", "A label such as Br1 counts that element's sites, in the structure's order.", "The formation energy is relative to hcp Mg, α-Ga and solid Br₂.", "Our list of phases has no other structure of this formula, so none was compared.", "The gap of a halide in r²SCAN+rVV10 is typically 25 to 35% too narrow, by our tests."], "values": {"formation_energy_eV_per_atom": -1.004, "energy_above_hull_meV_per_atom": 88, "cohesive_energy_eV_per_atom": 2.98, "band_gap_eV": 2.82, "gap_is_direct": false, "least_direct_gap_eV": 3.01, "density_g_per_cm3": 4.11, "volume_Å3_per_atom": 27.86, "magnetic_order": "none", "dimensions_of_bonding": 2, "is_polar": false, "nearest_neighbours_Å": {"Mg–Br": 2.65, "Ga–Br": 2.8}, "neighbours": {"Mg": "6 Br (2 at 2.65 and 4 at 2.69 Å) [MgBr₆ octahedron, angles 86 to 94°]", "Ga": "3 Br (2 at 2.80 and 1 at 2.88 Å) and 1 Ga at 2.86 Å [GaBr₃, with angles of 83 and 89°]", "Br1": "1 Mg at 2.65 Å and 2 Ga at 2.80 Å", "Br2": "2 Mg at 2.69 Å and 1 Ga at 2.88 Å"}, "shortest_distances_of_other_pairs_Å": {"Mg–Mg": 3.93}, "lowest_mixture_of_other_formulas": [{"formula": "GaBr2", "space_group": "C2/m", "share_of_atoms": 0.429, "formation_energy_eV_per_atom": -0.838, "structure_is_from": "Alexandria"}, {"formula": "MgBr2", "space_group": "P-3m1", "share_of_atoms": 0.429, "formation_energy_eV_per_atom": -1.71, "structure_is_from": "the Materials Project"}, {"formula": "Ga", "share_of_atoms": 0.143}], "energy_above_that_mixture_meV_per_atom": 88}, "structure": {"cell": {"a": 13.571, "b": 3.926, "c": 9.222, "beta": 127.44}, "sites": [["Mg", "2a", 0, 0, 0], ["Ga", "4i", 0.427, 0, 0.305], ["Br", "4i", 0.09, 0, 0.3474], ["Br", "4i", 0.3415, 0, 0.9331]], "relaxed_in": "r²SCAN+rVV10", "before_relaxation": {"source": "a calculated one from the Alexandria database", "space_group": "C2/m", "cell": {"a": 14.102, "b": 4.031, "c": 9.455, "beta": 126.52}, "sites": [["Mg", "2a", 0, 0, 0], ["Ga", "4i", 0.4226, 0, 0.2949], ["Br", "4i", 0.0806, 0, 0.3354], ["Br", "4i", 0.3465, 0, 0.9346]]}}, "notes_on_the_results": {"notes": ["Through its 6 Br, Mg shares edges with 2 Mg and 4 Ga. Through its 3 Br, Ga shares edges with 2 Mg, and corners with 2 Ga (Ga–Br–Ga 89°).", "The strongest bonds, judged by their lengths, form layers, and the shortest contact between those is Ga–Br at 3.50 Å.", "No moments survive from a start with parallel spins.", "The band gap is indirect, from a point near k = (0, 0.11, 0) to a point near k = (0.54, 0, −0.61). The least direct gap lies at a point near k = (0.42, 0, −0.25). Here k is in the reciprocal axes of the conventional cell."]}, "run_times": {"relaxation_and_ground_state": ["The learned potential PET-MAD, first guess at the structure, which DFT may not use (7 atoms): 9 s on 4 vCPUs (AMD EPYC).", "r²SCAN+rVV10 single point (7 atoms, 48 k-points, spin-polarised): 12 s on 4 vCPUs (Intel Xeon).", "r²SCAN+rVV10 relaxation (7 atoms, 48 k-points, 11 steps): 28 s on 4 vCPUs (Intel Xeon).", "r²SCAN+rVV10 relaxation (7 atoms, 225 k-points, 4 steps): 10 s on 16 vCPUs (Intel Xeon).", "r²SCAN+rVV10 single point with band energies (7 atoms, 60 k-points, bands at 107 k-points): 9 s on 16 vCPUs (Intel Xeon).", "r²SCAN+rVV10 single point with band energies, 2 runs (7 atoms, 60 k-points): 13 s (bands at 22 k-points) and 22 s (bands at 75 k-points) on 4 vCPUs (Intel Xeon).", "Together these used 11 vCPU-minutes."]}}